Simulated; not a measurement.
{"formula": "In2PaTaO8", "space_group": "Cmmm", "property": "orbital make-up of the electronic states", "method": {"name": "r²SCAN, with Löwdin's projections of the states", "program": "our DFT code", "known_error": "In our tests on 61 crystals, our DFT code and VASP agreed within 0.05 eV on a centre and 1 point on a share nine times in ten, but another choice of orbitals often changes a share by 10 to 60% of itself, and typically moves a centre by 0.1 eV, or by 0.3 for an early metal's d and 0.7 for a metal's p."}, "notes": ["Our DFT code projects the states on free atoms' orbitals, made orthogonal by Löwdin's method, and our own script averages over energy, so counts and shares are approximate.", "A shell's centre is the mean energy of the middle 80% of its filled states, over all its element's atoms, and its marks are the means around their 10% and 90% points. Its count includes its share of the bonds, so a formally empty shell has one too.", "What a shell has below the lowest energy that is counted, as in the 2s bands of N, O and F, is left out, so its count can be short.", "Energies are from the valence-band top, and states are counted down to −12 eV, or −17 for In 5s. A shell may have gaps between its marks, so its centre is a mean and needn't be a level. Weight in a distant band can pull a mark far out, and the centre too.", "In reality the 5f states of Pa are much changed by spin–orbit coupling and by correlation, which are left out, so their figures are only a rough guide.", "The shares of the highest filled and the lowest empty state are means over any states that are degenerate with them. Those within 0.3 eV can differ, since a flatter band nearby can outweigh that state.", "The rest of the states lies in shells that aren't named, such as most elements' outer s, or in no orbital, as between the atoms. Most metals' empty p shells aren't projected on, so their neighbours' counts and shares take in part of that weight.", "The d shell of Pa is wide enough to take in part of the neighbours' states, so its weight in the filled states can be too high.", "These states are calculated without spin–orbit coupling, which would split In 5p and Ta 5d.", "The remaining notes are on the crystal's structure and ground state.", "Few compounds of Pa have been made, so a missing competing phase is likelier than usual.", "Where empty 5f levels set the gap, that in r²SCAN can be far narrower than a hybrid functional's, and we haven't tested it against measurement.", "With spin–orbit coupling a gap in r²SCAN is usually too narrow, so it needn't be nearer the real one than the gap without."], "values": {"filled_shells": {"In 5s": {"electrons_per_atom": 0.5, "centre_eV": -5.01, "lower_mark_eV": -7.1, "upper_mark_eV": -2.6}, "In 5p": {"electrons_per_atom": 0.7, "centre_eV": -3.33, "lower_mark_eV": -4.8, "upper_mark_eV": -1.5}, "Pa 6d": {"electrons_per_atom": 1.5, "centre_eV": -3.38, "lower_mark_eV": -5.2, "upper_mark_eV": -1.7}, "Pa 5f": {"electrons_per_atom": 1.5, "centre_eV": -1.88, "lower_mark_eV": -3.8, "upper_mark_eV": -0.6}, "Ta 5d": {"electrons_per_atom": 2.3, "centre_eV": -3.51, "lower_mark_eV": -5.2, "upper_mark_eV": -1.7}, "O 2p": {"electrons_per_atom": 4.8, "centre_eV": -2.23, "lower_mark_eV": -4.6, "upper_mark_eV": -0.6}}, "shares_within_0.3_eV_of_the_valence_band_top_percent": {"O 2p": 89, "Pa 5f": 5, "Ta 5d": 1, "the rest": 5}, "shares_within_0.3_eV_of_the_conduction_band_bottom_percent": {"Pa 5f": 86, "Ta 5d": 7, "O 2p": 3, "In 5s": 2, "the rest": 1}, "shares_of_the_highest_filled_state_percent": {"O 2p": 86, "Pa 5f": 7, "the rest": 6}, "shares_of_the_lowest_empty_state_percent": {"Pa 5f": 95, "O 2p": 2, "Ta 5d": 1, "In 5p": 1, "the rest": 1}}, "structure": {"cell": {"a": 6.843, "b": 6.956, "c": 6.666}, "sites": [["In", "4k", 0, 0, 0.2611], ["Pa", "2b", 0.5, 0, 0], ["Ta", "2c", 0.5, 0, 0.5], ["O", "4g", 0.1935, 0, 0], ["O", "4h", 0.2108, 0, 0.5], ["O", "8n", 0, 0.3139, 0.2711]], "relaxed_in": "r²SCAN", "starting_structure": "a calculated one from the Alexandria database"}, "ground_state": {"method": "r²SCAN", "program": "our DFT code", "energy_above_hull_meV_per_atom": 30, "magnetic_order": "none"}, "run_times": {"this_property": ["Our DFT code, r²SCAN single point with density of states (12 atoms, 100 k-points, 1,296-point k-mesh for the density of states): 8 s on 16 vCPUs (AMD EPYC)."]}}